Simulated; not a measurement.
{"material": "amorphous SiO₂/largely crystalline HfO₂ with an oxide layer of 75% Tl and 25% Al", "family": "dipole layers between amorphous silica and largely crystalline hafnia", "design": {"dopant": "Al", "codopant": "Tl", "share": 75}, "added_cations_1e14_per_cm2": {"Al": 1.81, "Tl": 5.44}, "method": "Learned potentials made this structure. NEP89 quenched the two films, and PET-MAD relaxed them, and then, with every mass set to 25 u, melted the middle of the stack at 5000 K, held it at 3200 K for 4.5 ps, cooled it to 1400 K in 9 ps and then to 100 K, and relaxed it. r²SCAN at 500 eV (PAW, Γ point, dipole correction) then relaxed it for up to 12 steps, towards 0.12 eV/Å. Atoms tagged 0 stayed where the potentials put them, and those tagged 2 moved as one body. The undoped stacks' and crystalline oxides' values were calculated beforehand in the DFT code, with the same PAW files. A threshold shift is the vacuum step of a blank, which is the same stack with a layer of HfO₂, less this stack's.", "check_against_measurements": "This method missed its check: for six elements, differences between mean shifts were 0.32 V off, where 0.25 was allowed and predicting no change gives 0.44. That supports a large change's direction, and not its size. The other quantities are unchecked. Measured with Al alone, in other stacks: +40 mV for each 10¹⁴/cm² (Suarez-Segovia et al., IEEE Electron Device Letters), and +0.12 V for 0.56 nm of its oxide (Zheng et al., IEEE Transactions on Electron Devices, 2022). No measured shift was compared for Tl.", "limits": "There is no silicon channel, gate metal or fixed charge, and the layer was put at the interface by hand. The potentials have no explicit long-range electrostatics. PET-MAD's energies favour large dipoles more than r²SCAN's do, so it probably exaggerates differences between layers. The slab's free faces can set its gap. The melt's height is fixed by an assumed volume for each oxide, which the added thickness mostly repeats.", "note": "This is one small glass. Its step scatters from glass to glass by 0.6 to 1.2 V, depending on the layer, so only the mean of many is a prediction. A state's shares are as the DFT code divides it among the atoms, and another division would give other shares.", "zero_of_the_shifts": "The blank only adds HfO₂ to HfO₂, which should shift nothing, yet its vacuum step lies 0.26 ± 0.05 V from that of the stack with no layer, for an unknown cause. So the zero of these shifts is unsure by about that much, and those from the blank were mostly more negative than the measured ones.", "threshold_shift_of_all_cells_V": {"mean": -1.077, "standard_error": 0.091, "cells": 123, "mean_from_the_stack_with_no_layer": -0.815}, "r2SCAN": {"vacuum_step_hafnia_less_silica_eV": -1.646, "slab_gap_eV": 3.463, "highest_filled_state_shares": {"O": 0.53, "Si": 0.02, "Hf": 0.01, "Tl": 0.43, "Al": 0.0}, "lowest_empty_state_shares": {"O": 0.29, "Si": 0.01, "Hf": 0.05, "Tl": 0.64, "Al": 0.01}, "threshold_shift_V": 0.184, "largest_force_left_eV_per_angstrom": 0.078, "dopants": {"Al": {"effective_coordination_number": 3.91, "oxygen_bond_angstrom": 1.793, "share_of_its_oxygens_on_Si": 0.0, "share_of_its_oxygens_on_Hf": 0.86}, "Tl": {"effective_coordination_number": 2.99, "oxygen_bond_angstrom": 2.565, "share_of_its_oxygens_on_Si": 0.47, "share_of_its_oxygens_on_Hf": 0.53}}, "Si_O_Si_bridges": 47, "oxygens_on_one_Si": 3, "O_O_bonds": 0}, "structure_from_the_learned_potentials": {"cell_angstrom": [10.5, 10.5, 29.0], "elements": "O Si O O O O O O O O O O O Si Si Si O O Si Si O O O O Si Si O Si Si O Si O Si O O O O Si O Si Si O O O Si O O O O O Si O O O O O O O Si O Si O Si O O Si Si Si Si O O O Hf O O Hf Hf O O O O O O O O O O O O Hf O O O Hf O Hf O O O O O O Hf O Hf O O Hf Hf Hf O O Hf O O O Hf Hf O O O O Hf O Hf Hf O Hf O Hf O Hf O O Hf Hf O O O Hf O O O Hf Tl O Tl Tl O O Tl Tl Al O O O Al Tl", "tags": "01100111000100001100110111110001100100111000001010010110000111100011001111121122222111212221111211212221112211212222112211212122112221122211121211111111111111", "positions_angstrom": [[9.02, 7.674, 6.086], [8.474, 7.484, 12.051], [3.422, 7.697, 10.644], [6.569, 7.898, 8.696], [5.704, 0.952, 7.738], [3.594, 9.41, 12.649], [9.898, 7.076, 12.709], [2.681, 1.572, 9.848], [7.184, 9.766, 6.148], [5.627, 4.313, 5.52], [6.888, 3.154, 7.405], [0.855, 2.622, 11.377], [9.786, 10.264, 6.046], [10.114, 6.482, 6.424], [3.222, 9.884, 6.366], [6.782, 3.162, 5.776], [7.836, 6.881, 16.22], [2.115, 7.27, 12.915], [4.653, 4.762, 6.786], [9.652, 3.538, 6.06], [5.622, 6.117, 10.36], [1.778, 9.5, 9.77], [3.261, 10.345, 7.918], [5.705, 2.834, 9.797], [5.85, 5.927, 11.933], [2.084, 7.886, 9.751], [2.783, 1.231, 12.468], [0.853, 6.649, 12.096], [9.175, 4.836, 8.682], [6.327, 1.685, 5.286], [5.993, 0.391, 6.214], [7.189, 9.893, 10.401], [4.349, 0.424, 12.901], [0.166, 2.249, 5.919], [3.303, 5.57, 6.361], [9.235, 3.712, 12.616], [5.41, 5.811, 7.752], [2.508, 6.942, 6.778], [5.159, 1.704, 12.069], [5.055, 3.091, 11.279], [7.777, 8.739, 9.415], [2.224, 7.022, 8.371], [3.272, 8.268, 6.286], [9.987, 6.098, 8.016], [8.67, 9.215, 6.576], [1.891, 0.118, 5.745], [8.558, 7.716, 10.436], [4.352, 3.371, 7.622], [8.181, 0.977, 12.312], [10.084, 5.055, 5.614], [0.534, 0.724, 6.448], [9.826, 4.378, 10.078], [1.067, 7.062, 6.067], [3.474, 3.523, 11.226], [5.762, 4.3, 12.148], [8.748, 9.251, 8.198], [8.274, 3.358, 5.205], [9.363, 3.619, 7.644], [5.638, 2.512, 8.211], [0.952, 5.056, 12.055], [7.274, 10.2, 12.034], [4.742, 6.841, 12.718], [10.354, 3.942, 11.561], [4.597, 10.316, 5.646], [0.81, 0.624, 8.078], [6.348, 6.304, 8.951], [2.43, 2.282, 11.292], [3.515, 7.857, 12.265], [2.168, 0.381, 8.968], [7.698, 5.417, 8.946], [8.116, 8.92, 12.699], [0.859, 7.245, 10.586], [0.339, 7.702, 18.374], [0.1, 7.728, 16.358], [9.294, 6.258, 18.071], [1.997, 0.764, 23.363], [2.03, 10.342, 19.641], [5.389, 6.357, 17.971], [3.746, 7.162, 23.794], [3.746, 9.97, 23.735], [7.245, 9.971, 23.743], [7.248, 1.913, 23.793], [3.747, 4.72, 23.74], [8.949, 1.108, 18.076], [7.293, 6.12, 19.637], [0.167, 3.594, 20.207], [8.986, 4.767, 21.787], [3.82, 8.872, 20.124], [8.995, 7.488, 21.979], [8.996, 0.766, 23.365], [5.495, 10.015, 21.781], [3.252, 3.699, 16.541], [2.216, 6.266, 17.832], [5.522, 10.221, 19.609], [0.232, 8.91, 20.073], [1.997, 6.014, 23.367], [7.214, 0.902, 19.951], [5.501, 8.838, 18.072], [8.985, 10.015, 21.781], [7.219, 3.632, 20.155], [7.244, 4.722, 23.748], [5.495, 4.766, 21.786], [5.498, 0.765, 23.367], [5.538, 1.196, 17.977], [5.53, 5.026, 19.603], [0.378, 6.203, 19.898], [3.746, 1.91, 23.793], [0.247, 3.351, 22.267], [0.123, 2.312, 18.581], [1.993, 5.052, 19.721], [1.994, 4.762, 21.785], [8.932, 3.587, 18.226], [3.748, 8.6, 22.264], [1.997, 2.236, 21.975], [5.497, 7.487, 21.982], [1.994, 10.011, 21.78], [3.809, 7.608, 18.518], [9.07, 5.008, 19.668], [0.244, 9.97, 23.733], [0.247, 7.162, 23.793], [5.66, 3.665, 18.1], [8.964, 8.821, 18.152], [0.247, 8.599, 22.263], [0.228, 0.874, 19.948], [7.246, 3.356, 22.27], [8.938, 10.171, 19.663], [7.248, 7.164, 23.795], [3.747, 3.351, 22.267], [1.947, 1.346, 18.075], [7.259, 2.34, 18.568], [0.248, 1.911, 23.792], [8.995, 6.017, 23.37], [5.499, 2.238, 21.981], [3.757, 6.173, 19.943], [7.288, 7.479, 18.085], [5.498, 6.016, 23.371], [8.997, 2.239, 21.979], [0.245, 4.721, 23.738], [7.227, 8.869, 20.069], [3.826, 2.42, 18.225], [3.707, 3.611, 19.9], [1.996, 7.485, 21.977], [4.261, 0.768, 14.51], [7.246, 8.605, 22.267], [7.699, 2.702, 13.843], [0.292, 5.06, 15.911], [10.496, 0.127, 12.239], [6.133, 10.284, 15.488], [5.877, 10.088, 12.834], [2.113, 8.872, 18.213], [9.52, 9.636, 15.548], [5.453, 4.912, 15.656], [9.567, 6.284, 16.262], [7.329, 6.39, 12.406], [3.784, 0.889, 19.746], [1.407, 3.877, 18.183], [1.8, 4.8, 16.73], [2.103, 1.655, 14.979]]}, "structure_after_r2SCAN": {"cell_angstrom": [10.5, 10.5, 29.0], "elements": "O Si O O O O O O O O O O O Si Si Si O O Si Si O O O O Si Si O Si Si O Si O Si O O O O Si O Si Si O O O Si O O O O O Si O O O O O O O Si O Si O Si O O Si Si Si Si O O O Hf O O Hf Hf O O O O O O O O O O O O Hf O O O Hf O Hf O O O O O O Hf O Hf O O Hf Hf Hf O O Hf O O O Hf Hf O O O O Hf O Hf Hf O Hf O Hf O Hf O O Hf Hf O O O Hf O O O Hf Tl O Tl Tl O O Tl Tl Al O O O Al Tl", "tags": "01100111000100001100110111110001100100111000001010010110000111100011001111121122222111212221111211212221112211212222112211212122112221122211121211111111111111", "positions_angstrom": [[9.02, 7.674, 6.086], [8.488, 7.466, 12.035], [3.437, 7.696, 10.632], [6.569, 7.898, 8.696], [5.704, 0.952, 7.738], [3.607, 9.381, 12.668], [9.906, 7.045, 12.705], [2.684, 1.576, 9.839], [7.184, 9.766, 6.148], [5.627, 4.313, 5.52], [6.888, 3.154, 7.405], [0.874, 2.604, 11.401], [9.786, 10.264, 6.046], [10.114, 6.482, 6.424], [3.222, 9.884, 6.366], [6.782, 3.162, 5.776], [8.013, 6.768, 15.967], [2.129, 7.248, 12.887], [4.653, 4.762, 6.786], [9.652, 3.538, 6.06], [5.618, 6.108, 10.356], [1.788, 9.498, 9.77], [3.261, 10.345, 7.918], [5.702, 2.818, 9.803], [5.862, 5.914, 11.924], [2.092, 7.884, 9.748], [2.826, 1.188, 12.438], [0.861, 6.629, 12.083], [9.175, 4.836, 8.682], [6.327, 1.685, 5.286], [5.993, 0.391, 6.214], [7.246, 9.906, 10.374], [4.388, 0.395, 12.884], [0.166, 2.249, 5.919], [3.303, 5.57, 6.361], [9.228, 3.714, 12.588], [5.41, 5.811, 7.752], [2.508, 6.942, 6.778], [5.198, 1.716, 12.114], [5.076, 3.081, 11.294], [7.79, 8.726, 9.406], [2.224, 7.022, 8.371], [3.272, 8.268, 6.286], [9.987, 6.098, 8.016], [8.67, 9.215, 6.576], [1.891, 0.118, 5.745], [8.572, 7.696, 10.421], [4.352, 3.371, 7.622], [8.232, 0.954, 12.323], [10.084, 5.055, 5.614], [0.534, 0.724, 6.448], [9.838, 4.366, 10.07], [1.067, 7.062, 6.067], [3.491, 3.503, 11.246], [5.784, 4.295, 12.146], [8.748, 9.251, 8.198], [8.274, 3.358, 5.205], [9.363, 3.619, 7.644], [5.638, 2.512, 8.211], [0.966, 5.038, 12.037], [7.32, 10.192, 12.001], [4.75, 6.821, 12.71], [10.37, 3.925, 11.548], [4.597, 10.316, 5.646], [0.81, 0.624, 8.078], [6.348, 6.304, 8.951], [2.448, 2.265, 11.293], [3.529, 7.841, 12.253], [2.168, 0.381, 8.968], [7.698, 5.417, 8.946], [8.141, 8.905, 12.675], [0.871, 7.242, 10.584], [0.513, 7.594, 18.126], [0.256, 7.66, 16.12], [9.499, 6.128, 17.8], [2.17, 0.669, 23.112], [2.207, 10.244, 19.395], [5.554, 6.237, 17.724], [3.919, 7.068, 23.544], [3.918, 9.875, 23.485], [7.417, 9.877, 23.492], [7.42, 1.818, 23.543], [3.919, 4.626, 23.49], [9.132, 0.982, 17.837], [7.481, 6.005, 19.358], [0.342, 3.484, 19.966], [9.159, 4.672, 21.536], [3.994, 8.774, 19.874], [9.168, 7.393, 21.729], [9.168, 0.671, 23.115], [5.668, 9.92, 21.531], [3.394, 3.571, 16.335], [2.4, 6.155, 17.582], [5.703, 10.11, 19.363], [0.401, 8.809, 19.821], [2.169, 5.92, 23.117], [7.389, 0.805, 19.702], [5.683, 8.72, 17.826], [9.158, 9.921, 21.531], [7.391, 3.528, 19.903], [7.417, 4.628, 23.498], [5.668, 4.672, 21.536], [5.67, 0.67, 23.116], [5.718, 1.067, 17.724], [5.704, 4.924, 19.352], [0.558, 6.107, 19.658], [3.919, 1.816, 23.542], [0.42, 3.256, 22.017], [0.292, 2.198, 18.34], [2.163, 4.948, 19.467], [2.167, 4.668, 21.534], [9.099, 3.471, 17.979], [3.921, 8.506, 22.014], [2.17, 2.141, 21.725], [5.669, 7.393, 21.731], [2.166, 9.916, 21.529], [3.98, 7.5, 18.272], [9.254, 4.897, 19.405], [0.417, 9.875, 23.482], [0.42, 7.068, 23.542], [5.83, 3.55, 17.86], [9.117, 8.704, 17.919], [0.42, 8.505, 22.013], [0.403, 0.773, 19.716], [7.419, 3.261, 22.02], [9.11, 10.063, 19.418], [7.42, 7.069, 23.545], [3.92, 3.257, 22.016], [2.128, 1.248, 17.854], [7.437, 2.231, 18.314], [0.421, 1.816, 23.542], [9.168, 5.922, 23.12], [5.671, 2.143, 21.731], [3.925, 6.079, 19.703], [7.46, 7.354, 17.806], [5.67, 5.921, 23.12], [9.169, 2.145, 21.728], [0.418, 4.626, 23.488], [7.394, 8.773, 19.84], [4.027, 2.306, 17.982], [3.869, 3.514, 19.641], [2.169, 7.39, 21.727], [4.33, 0.694, 14.507], [7.419, 8.51, 22.017], [7.845, 2.641, 13.899], [0.488, 4.995, 15.618], [10.548, 0.018, 12.074], [6.258, 10.139, 15.37], [5.89, 10.051, 12.727], [2.284, 8.769, 17.974], [9.631, 9.584, 15.371], [5.548, 4.82, 15.441], [9.752, 6.196, 15.985], [7.339, 6.384, 12.387], [3.969, 0.789, 19.504], [1.5, 3.809, 17.928], [1.959, 4.695, 16.486], [2.14, 1.447, 14.949]]}, "run_times": ["melt and quench of 2 cells with the learned potential PET-MAD, 64 runs (158 atoms): 2,006 to 5,754 s each on 4 vCPUs (AMD EPYC, Intel Xeon).", "r²SCAN relaxation, 123 runs (158 atoms): 98 to 1,261 s each on 16 vCPUs (AMD EPYC, Intel Xeon).", "HSE06 single point, 4 runs (158 atoms): 378 to 661 s each on 16 vCPUs (AMD EPYC, Intel Xeon)."]}